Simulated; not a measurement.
{"molecule": "Pt(CO)2(SMe2)", "what": "The cross section and rate for the ionisation of dicarbonyl(dimethyl sulfide)platinum by electrons, with its polarisability, in the gas", "formula": "C4H6O2PtS", "ligands": {"CO": "carbonyl", "SMe2": "dimethyl sulfide"}, "about": "Each species is calculated as one molecule in vacuum, in its lowest form found. Molecules are chosen to fill series, and some have never been made.", "series": ["The ions of Pt(CO)2L (L neutral), in the gas"], "method": {"structure": "The lowest form found of the neutral, a singlet, from starts that the learned potential OrbMol-v2 proposed. It was relaxed in ωB97X-D3(BJ), in PySCF.", "cross_section": "The binary-encounter-Bethe (BEB) model of Kim and Rudd (Phys. Rev. A 50, 3954), a formula with no fitted constant, on the binding and kinetic energies of Hartree–Fock orbitals from PySCF 2.15.1. Those are in def2-TZVP. The level with the largest share (98%) of the orbital that ωB97X-D3(BJ)'s ion lacks is moved to ωB97M-V's vertical ionisation energy, as is any that lies above that, and the others keep Hartree–Fock's energies, which are often too deep. The rates depend strongly on those levels, so they're rougher than the peak. It's the total over all the ions that a collision gives, but leaves out excitation followed by autoionisation. Orbitals of like energies are listed together. Atoms beyond Ne have that basis uncontracted, and SBKJC core potentials, after Huo and Kim (Chem. Phys. Lett. 319, 576). Ionisation from those cores is left out.", "on_G₀W₀'s_levels": "The same sum, on ωB97X-D3(BJ)'s orbitals in that basis, with their binding energies from PySCF's G₀W₀ (density-fitted, by analytic continuation), and with no level moved. Each estimates a band of the photoelectron spectrum, without spin–orbit coupling, though beyond about 20 eV a real band often breaks up into satellites. Levels that DFT puts deeper than 40 eV only keep DFT's energies, and are marked so. A level's make-up is Löwdin's, in the free atoms' orbitals.", "dipole_and_polarisability": "ωB97M-V without its VV10 term, in PySCF, with all electrons in x2c-TZVPPall and diffuse functions. The polarisability is the electronic part alone, from the dipole in small static fields."}, "checks_against_measurements": ["On 1 measured peak cross section of a transition metal's compound, BEB on Hartree–Fock's levels is off by 0.30 Å² (2.0%), but that is too few to judge. BEB on G₀W₀'s levels is off by 9.7%.", "The rates, and the cross sections away from the peak, aren't checked.", "On 23 measured first photoelectron bands of transition metals' compounds (mostly closed shells), G₀W₀ is off by a mean of 0.25 eV (2.6%) and at most 0.7 eV, which passes the limit of 5% that was set beforehand. Their deeper levels aren't checked.", "On 16 measured polarisabilities (of hydrides, halides, three metallocenes and OsO4), ωB97M-V is off by a mean of 0.31 Å³ (3.6%), which passes the limit of 6% that was set beforehand, as do its trends. It had no case like this one, so this counts as unchecked."], "vertical_ionisation_energy_eV": {"ωB97M-V": 8.1, "PBE0-D3(BJ)": 8.05, "r²SCAN-D4": 7.99, "B2GP-PLYP-D3(BJ)": 8.26}, "Hartree–Fock_orbitals_[binding_eV,kinetic_eV,electrons]": [[8.6, 43.2, 2, "moved to the ionisation energy"], [9.3, 52.5, 2], [10.1, 50.9, 2], [10.6, 54.9, 2], [11.2, 60.5, 2], [12.1, 38.8, 2], [14.1, 31.8, 2], [14.4, 29.3, 2], [16.0, 27.3, 2], [16.5, 27.3, 2], [16.9, 51.7, 8], [17.2, 24.8, 4], [17.6, 52.5, 2], [18.7, 52.5, 2], [21.6, 65.3, 4], [23.0, 25.7, 2], [26.6, 34.1, 2], [30.0, 21.8, 2], [40.4, 77.4, 4], [70.2, 63.6, 6], [120.1, 48.9, 2], [308.1, 436.1, 8], [561.4, 794.4, 4]], "BEB_cross_section_Å²": {"10 eV": 0.419, "12 eV": 1.35, "15 eV": 3.14, "20 eV": 6.89, "30 eV": 13.2, "50 eV": 18.8, "70 eV": 20.2, "100 eV": 20.0, "200 eV": 16.3, "500 eV": 9.81, "1000 eV": 6.01}, "its_peak": {"eV": 80, "Å²": 20.3}, "BEB_rate_coefficient_for_Maxwellian_electrons_m³_per_s": {"kT = 2 eV": {"value": 7e-16, "with_the_methods'_highest_and_lowest_ionisation_energies": [6.6e-16, 7.2e-16]}, "kT = 3 eV": {"value": 4.7e-15, "with_the_methods'_highest_and_lowest_ionisation_energies": [4.5e-15, 4.8e-15]}, "kT = 5 eV": {"value": 2.7e-14, "with_the_methods'_highest_and_lowest_ionisation_energies": [2.7e-14, 2.7e-14]}, "kT = 10 eV": {"value": 1.4e-13, "with_the_methods'_highest_and_lowest_ionisation_energies": [1.3e-13, 1.4e-13]}}, "on_G₀W₀'s_levels": {"G₀W₀_levels_[binding_eV,kinetic_eV,electrons,make-up]": [[8.1, 44.4, 2, "34% Pt 5d, 32% S 3p"], [8.4, 53.0, 2, "53% Pt 5d"], [8.8, 52.0, 2, "75% Pt 5d"], [9.0, 57.2, 2, "79% Pt 5d"], [9.7, 60.8, 2, "85% Pt 5d"], [10.9, 36.0, 2, "45% S 3p, 34% Pt 5d"], [13.0, 32.1, 2, "36% S 3p, 23% C 2p"], [13.6, 30.0, 2, "55% C 2p, 22% H 1s"], [15.0, 28.1, 2, "60% C 2p, 36% H 1s"], [15.2, 52.9, 6, "61% O 2p, 30% C 2p"], [15.3, 30.0, 2, "51% C 2p, 22% H 1s"], [15.4, 51.9, 4, "47% O 2p, 29% C 2p"], [16.0, 24.5, 2, "56% C 2p, 28% H 1s"], [16.0, 27.8, 2, "48% C 2p, 23% H 1s"], [16.3, 54.9, 2, "42% O 2p, 20% C 2p"], [18.4, 67.9, 2, "46% O 2p, 24% C 2s"], [18.7, 57.7, 2, "30% C 2s, 27% O 2p"], [20.5, 26.8, 2, "28% S 3s, 24% H 1s"], [23.5, 35.0, 2, "53% C 2s, 35% H 1s"], [25.8, 21.4, 2, "39% S 3s, 31% C 2s"], [34.1, 78.5, 4, "58% O 2s"], [62.8, 64.3, 6, "99% Pt 5p", "DFT's"], [108.7, 50.2, 2, "97% Pt 5s", "DFT's"], [281.8, 435.5, 8, "99% C 1s", "DFT's"], [524.7, 793.7, 4, "100% O 1s", "DFT's"]], "BEB_cross_section_Å²": {"10 eV": 0.875, "12 eV": 2.31, "15 eV": 4.54, "20 eV": 9.49, "30 eV": 16.7, "50 eV": 22.6, "70 eV": 23.9, "100 eV": 23.3, "200 eV": 18.8, "500 eV": 11.2, "1000 eV": 6.81}, "its_peak": {"eV": 76, "Å²": 23.9}, "BEB_rate_coefficient_for_Maxwellian_electrons_m³_per_s": {"kT = 2 eV": 1.1e-15, "kT = 3 eV": 7.1e-15, "kT = 5 eV": 3.8e-14, "kT = 10 eV": 1.8e-13}, "agreement": "Its first level, at 8.06 eV, is 1% below ωB97M-V's vertical ionisation energy without its spin–orbit shift. Its peak is 18% above that on Hartree–Fock's levels, and its rate at kT = 3 eV is 51% above theirs."}, "in_ωB97M-V": {"dipole_moment_D": 4.91, "mean_polarisability_Å³": 17.4}, "atoms_in_ωB97X-D3(BJ)_Å": "Pt 0.000 0.000 0.000; C 0.640 -0.531 -1.716; O 0.979 -0.794 -2.778; C -1.275 1.369 0.372; O -2.044 2.204 0.519; C 1.049 -0.029 3.248; S 0.866 -1.185 1.884; C 2.596 -1.561 1.578; H 0.039 0.297 3.530; H 1.637 0.846 2.938; H 1.528 -0.528 4.103; H 2.625 -2.266 0.737; H 3.148 -0.652 1.306; H 3.042 -2.029 2.468", "run_times": ["ωB97X-D3(BJ) relaxations of a neutral species, with its vibrations, and its single points in four functionals and with spin–orbit coupling, and its ions at that structure, its Hartree–Fock orbitals and its dipole in small fields, in PySCF (14 atoms): 969 s on 8 vCPUs (AMD EPYC).", "ωB97X-D3(BJ) single points of a neutral and its cation, with the neutral's Hartree–Fock orbitals and G0W0 levels, in PySCF (14 atoms): 152 s on 8 vCPUs (AMD EPYC)."]}